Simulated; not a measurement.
{"material": "amorphous SiO₂/largely crystalline HfO₂ with an oxide layer of 75% B and 25% Pm", "family": "dipole layers between amorphous silica and largely crystalline hafnia", "design": {"dopant": "B", "codopant": "Pm", "share": 25}, "added_cations_1e14_per_cm2": {"B": 5.44, "Pm": 1.81}, "method": "Learned potentials made this structure. NEP89 quenched the two films, and PET-MAD relaxed them, and then, with every mass set to 25 u, melted the middle of the stack at 5000 K, held it at 3200 K for 4.5 ps, cooled it to 1400 K in 9 ps and then to 100 K, and relaxed it. r²SCAN in our DFT code at 500 eV (PAW, Γ point, dipole correction) then relaxed it for up to 12 steps, towards 0.12 eV/Å. Atoms tagged 0 stayed where the potentials put them, and those tagged 2 moved as one body. The undoped stacks' and crystalline oxides' values were calculated beforehand in our DFT code, with the same PAW files. A threshold shift is the vacuum step of a blank, which is the same stack with a layer of HfO₂, less this stack's. The learned potential is poor for open 4f shells, so it melted La in place of Pm, and only the DFT relaxation tells the two apart. There Pm is trivalent, with its 4f electrons held in the core, so their levels are left out of the gap.", "check_against_measurements": "This method missed its check: for six elements, differences between mean shifts were 0.32 V off, where 0.25 was allowed and predicting no change gives 0.44. That supports a large change's direction, and not its size. The other quantities are unchecked. No measured shift was compared for B. No measured shift was compared for Pm.", "limits": "There is no silicon channel, gate metal or fixed charge, and the layer was put at the interface by hand. The potentials have no explicit long-range electrostatics. PET-MAD's energies favour large dipoles more than r²SCAN's do, so it probably exaggerates differences between layers. The slab's free faces can set its gap. The melt's height is fixed by an assumed volume for each oxide, which the added thickness mostly repeats.", "note": "This is one small glass. Its step scatters from glass to glass by 0.6 to 1.2 V, depending on the layer, so only the mean of many is a prediction. A state's shares are as our DFT code divides it among the atoms, and another division would give other shares.", "caution": "Some of these results are doubtful; see the notes after them.", "zero_of_the_shifts": "The blank only adds HfO₂ to HfO₂, which should shift nothing, yet its vacuum step lies 0.26 ± 0.05 V from that of the stack with no layer, for an unknown cause. So the zero of these shifts is unsure by about that much, and those from the blank were mostly more negative than the measured ones.", "threshold_shift_of_all_cells_V": {"mean": -0.311, "standard_error": 0.077, "cells": 128, "mean_from_the_stack_with_no_layer": -0.047}, "r2SCAN": {"vacuum_step_hafnia_less_silica_eV": -0.712, "slab_gap_eV": 4.096, "highest_filled_state_shares": {"Si": 0.0, "O": 0.94, "Hf": 0.05, "B": 0.0, "Pm": 0.0}, "lowest_empty_state_shares": {"Si": 0.0, "O": 0.4, "Hf": 0.6, "B": 0.0, "Pm": 0.0}, "threshold_shift_V": -1.263, "largest_force_left_eV_per_angstrom": 0.471, "dopants": {"B": {"effective_coordination_number": 3.05, "oxygen_bond_angstrom": 1.382, "share_of_its_oxygens_on_Si": 0.24, "share_of_its_oxygens_on_Hf": 0.59}, "Pm": {"effective_coordination_number": 5.81, "oxygen_bond_angstrom": 2.392, "share_of_its_oxygens_on_Si": 0.42, "share_of_its_oxygens_on_Hf": 0.42}}, "Si_O_Si_bridges": 44, "oxygens_on_one_Si": 8, "O_O_bonds": 0}, "structure_from_the_learned_potentials": {"cell_angstrom": [10.5, 10.5, 29.0], "elements": "Si Si O O O Si O Si Si O O Si O O Si O O O O O O Si O O Si Si Si Si O O O Si O O O O Si O Si O O O O O Si O O O Si O O Si O Si O O Si O O O Si O Si O O O O O Si O Si O O O O Hf O Hf O Hf O O Hf O Hf Hf O O Hf O O O Hf O Hf O Hf O O O Hf O Hf O Hf Hf O Hf O O O O O O O O O O O O Hf O O O O Hf Hf O O Hf O O O Hf Hf Hf O Hf O O Hf O O O B O B B O O B O O O O B O Pm B O O O Pm O", "tags": "01101100010001111011011010111101100111011111110010010011101000001100010021211111222212222112121221111122111221211121212122121212122221222111221111111111111111111111", "positions_angstrom": [[5.265, 9.789, 6.339], [7.355, 5.874, 9.299], [0.632, 9.309, 14.709], [4.364, 3.748, 6.744], [8.204, 5.231, 10.532], [3.497, 4.628, 13.451], [2.082, 4.79, 7.395], [4.171, 7.804, 8.353], [0.012, 1.104, 7.066], [2.382, 8.494, 11.772], [4.382, 6.175, 8.072], [0.307, 8.926, 6.075], [2.952, 1.602, 7.549], [2.845, 3.14, 13.245], [9.341, 7.822, 11.372], [8.528, 10.218, 16.072], [7.655, 3.747, 12.604], [5.263, 8.869, 7.717], [7.771, 2.654, 10.237], [9.03, 2.431, 15.494], [6.665, 4.502, 8.865], [2.789, 6.982, 11.058], [1.818, 2.931, 9.287], [0.81, 10.486, 6.178], [3.194, 1.611, 13.875], [8.231, 9.89, 6.312], [10.49, 9.927, 13.382], [6.337, 7.363, 11.575], [10.154, 6.428, 11.274], [0.943, 0.196, 12.287], [0.596, 0.721, 8.564], [8.452, 0.961, 15.026], [1.776, 5.865, 10.323], [3.448, 6.298, 5.703], [4.139, 8.991, 5.413], [7.826, 7.859, 11.891], [2.35, 10.227, 11.633], [6.899, 1.299, 14.729], [2.056, 1.378, 8.882], [3.333, 5.923, 12.295], [9.37, 8.383, 9.854], [9.276, 0.475, 13.731], [6.373, 7.011, 9.938], [7.341, 0.488, 17.981], [8.542, 3.77, 11.186], [3.392, 0.431, 12.702], [1.498, 8.148, 5.284], [10.365, 4.466, 8.871], [0.253, 5.174, 10.409], [6.758, 9.815, 5.653], [2.825, 8.132, 7.494], [6.294, 3.178, 9.678], [8.307, 6.558, 8.164], [2.994, 7.885, 5.886], [3.746, 7.668, 9.923], [2.59, 0.403, 10.135], [6.123, 4.335, 12.334], [8.932, 0.849, 6.703], [10.045, 8.67, 12.496], [9.318, 9.075, 5.385], [3.603, 5.219, 6.964], [0.397, 2.699, 6.956], [4.455, 2.186, 7.351], [5.073, 0.924, 6.514], [5.493, 3.591, 11.042], [10.161, 3.866, 11.315], [5.297, 2.321, 8.75], [10.45, 8.149, 7.493], [1.056, 3.74, 8.064], [5.217, 8.242, 12.262], [9.045, 8.014, 8.322], [8.076, 9.159, 7.744], [2.107, 5.707, 23.657], [0.777, 10.466, 17.357], [9.103, 5.707, 23.653], [1.971, 1.652, 16.96], [5.463, 4.52, 20.026], [4.182, 6.184, 19.596], [4.624, 1.692, 14.611], [7.492, 1.41, 19.705], [9.096, 2.898, 23.713], [2.102, 0.457, 23.663], [0.354, 1.749, 23.291], [0.358, 0.495, 21.707], [0.286, 3.247, 19.34], [9.11, 9.586, 22.193], [9.108, 0.458, 23.664], [0.353, 3.221, 21.904], [3.855, 6.997, 23.289], [2.157, 7.403, 16.316], [5.901, 2.862, 16.264], [5.605, 8.147, 23.716], [7.492, 5.302, 19.358], [5.6, 0.456, 23.649], [0.548, 8.482, 16.559], [7.363, 0.49, 21.707], [2.106, 4.334, 22.185], [8.764, 6.957, 19.725], [1.699, 4.436, 20.096], [2.176, 9.868, 20.134], [5.193, 3.226, 18.291], [5.749, 9.727, 20.09], [9.1, 4.332, 22.187], [7.341, 5.743, 21.707], [0.462, 6.561, 19.689], [3.98, 0.293, 19.51], [0.488, 5.445, 17.901], [5.598, 4.337, 22.189], [2.107, 2.899, 23.714], [8.937, 9.75, 20.088], [2.105, 8.149, 23.715], [9.862, 6.907, 16.287], [2.392, 6.982, 19.676], [5.41, 1.814, 19.751], [7.36, 8.467, 21.904], [4.646, 7.239, 17.508], [5.6, 5.705, 23.668], [9.496, 1.694, 19.714], [3.843, 0.488, 21.702], [5.784, 6.488, 15.503], [5.606, 9.578, 22.186], [5.598, 2.897, 23.714], [0.313, 8.347, 18.669], [3.856, 8.464, 21.896], [4.648, 9.074, 15.918], [3.85, 1.748, 23.283], [2.337, 5.364, 16.736], [3.852, 3.211, 21.888], [9.252, 4.439, 20.095], [7.354, 6.996, 23.291], [0.358, 8.467, 21.894], [0.36, 5.744, 21.702], [7.348, 3.217, 21.894], [0.385, 10.412, 19.391], [0.358, 7.001, 23.285], [2.107, 9.585, 22.188], [3.859, 5.74, 21.705], [7.411, 8.466, 19.541], [3.668, 4.814, 18.123], [6.083, 6.961, 19.69], [7.351, 1.751, 23.285], [9.11, 8.147, 23.716], [3.117, 5.472, 14.769], [1.574, 1.683, 19.139], [9.797, 5.669, 16.939], [8.54, 5.369, 17.555], [7.761, 9.957, 17.195], [5.523, 6.395, 16.817], [3.902, 9.375, 18.153], [6.259, 5.907, 12.279], [4.386, 8.641, 17.153], [3.814, 1.67, 17.845], [7.24, 3.22, 18.745], [7.531, 8.68, 17.572], [9.908, 4.534, 15.875], [5.783, 1.931, 15.244], [5.106, 4.196, 13.576], [3.989, 7.875, 14.215], [9.887, 3.213, 16.253], [6.071, 5.332, 17.542], [2.154, 1.148, 15.0], [2.153, 3.51, 16.311], [7.376, 4.686, 15.619], [0.01, 2.696, 17.329]]}, "structure_after_r2SCAN": {"cell_angstrom": [10.5, 10.5, 29.0], "elements": "Si Si O O O Si O Si Si O O Si O O Si O O O O O O Si O O Si Si Si Si O O O Si O O O O Si O Si O O O O O Si O O O Si O O Si O Si O O Si O O O Si O Si O O O O O Si O Si O O O O Hf O Hf O Hf O O Hf O Hf Hf O O Hf O O O Hf O Hf O Hf O O O Hf O Hf O Hf Hf O Hf O O O O O O O O O O O O Hf O O O O Hf Hf O O Hf O O O Hf Hf Hf O Hf O O Hf O O O B O B B O O B O O O O B O Pm B O O O Pm O", "tags": "01101100010001111011011010111101100111011111110010010011101000001100010021211111222212222112121221111122111221211121212122121212122221222111221111111111111111111111", "positions_angstrom": [[5.265, 9.789, 6.339], [7.335, 5.904, 9.266], [0.587, 9.762, 14.421], [4.364, 3.748, 6.744], [8.243, 5.307, 10.476], [3.512, 4.848, 13.405], [2.082, 4.79, 7.395], [4.171, 7.804, 8.353], [0.012, 1.104, 7.066], [2.353, 8.591, 11.703], [4.382, 6.175, 8.072], [0.307, 8.926, 6.075], [2.952, 1.602, 7.549], [2.851, 3.414, 13.008], [9.307, 7.812, 11.377], [8.495, 10.567, 15.61], [7.612, 3.963, 12.572], [5.263, 8.869, 7.717], [7.796, 2.709, 10.261], [8.917, 2.75, 15.001], [6.665, 4.502, 8.865], [2.738, 7.069, 11.013], [1.815, 2.929, 9.289], [0.81, 10.486, 6.178], [3.118, 1.865, 13.62], [8.231, 9.89, 6.312], [10.396, 10.198, 13.064], [6.297, 7.429, 11.436], [10.207, 6.472, 11.311], [0.863, 0.317, 11.902], [0.596, 0.721, 8.564], [8.36, 1.272, 14.542], [1.764, 5.927, 10.259], [3.448, 6.298, 5.703], [4.139, 8.991, 5.413], [7.815, 7.646, 11.941], [2.334, 10.296, 11.5], [6.792, 1.542, 14.227], [2.056, 1.378, 8.882], [3.288, 6.1, 12.261], [9.309, 8.365, 9.859], [9.186, 0.789, 13.246], [6.423, 7.163, 9.785], [7.386, 0.754, 17.588], [8.543, 3.863, 11.178], [3.298, 0.615, 12.543], [1.498, 8.148, 5.284], [10.365, 4.466, 8.871], [0.251, 5.218, 10.398], [6.758, 9.815, 5.653], [2.825, 8.132, 7.494], [6.306, 3.161, 9.674], [8.307, 6.558, 8.164], [2.994, 7.885, 5.886], [3.746, 7.708, 9.907], [2.699, 0.373, 10.003], [6.038, 4.375, 12.225], [8.932, 0.849, 6.703], [9.93, 8.822, 12.403], [9.318, 9.075, 5.385], [3.603, 5.219, 6.964], [0.397, 2.699, 6.956], [4.455, 2.186, 7.351], [5.073, 0.924, 6.514], [5.459, 3.456, 11.036], [10.157, 3.933, 11.328], [5.297, 2.321, 8.75], [10.45, 8.149, 7.493], [1.056, 3.74, 8.064], [5.257, 8.387, 12.123], [9.045, 8.014, 8.322], [8.076, 9.159, 7.744], [2.186, 6.093, 23.219], [0.875, 10.799, 17.006], [9.182, 6.093, 23.215], [1.997, 2.041, 16.612], [5.62, 4.874, 19.623], [4.301, 6.47, 19.162], [4.492, 1.889, 14.457], [7.59, 1.736, 19.28], [9.175, 3.284, 23.275], [2.181, 0.842, 23.225], [0.433, 2.134, 22.853], [0.437, 0.881, 21.269], [0.327, 3.648, 18.823], [9.188, 9.972, 21.755], [9.187, 0.844, 23.226], [0.432, 3.607, 21.466], [3.934, 7.383, 22.851], [2.243, 7.816, 15.854], [5.985, 3.059, 15.894], [5.684, 8.533, 23.278], [7.558, 5.629, 18.885], [5.679, 0.842, 23.211], [0.623, 8.831, 16.19], [7.442, 0.876, 21.268], [2.185, 4.72, 21.747], [8.833, 7.312, 19.269], [1.723, 4.804, 19.664], [2.262, 10.224, 19.691], [5.274, 3.486, 17.873], [5.869, 10.066, 19.68], [9.179, 4.718, 21.749], [7.42, 6.129, 21.269], [0.418, 6.864, 19.234], [4.093, 0.575, 19.068], [0.38, 5.669, 17.522], [5.677, 4.723, 21.751], [2.186, 3.285, 23.276], [8.989, 10.134, 19.645], [2.184, 8.535, 23.277], [10.023, 7.208, 15.881], [2.433, 7.019, 18.577], [5.506, 2.119, 19.346], [7.438, 8.853, 21.466], [4.628, 7.374, 16.966], [5.679, 6.091, 23.229], [9.566, 2.089, 19.291], [3.922, 0.874, 21.264], [5.935, 6.747, 15.026], [5.685, 9.964, 21.748], [5.676, 3.283, 23.276], [0.369, 8.684, 18.307], [3.935, 8.849, 21.458], [4.732, 9.375, 15.576], [3.929, 2.134, 22.845], [2.415, 5.868, 16.728], [3.931, 3.597, 21.45], [9.336, 4.855, 19.652], [7.433, 7.382, 22.853], [0.437, 8.853, 21.456], [0.438, 6.13, 21.264], [7.426, 3.603, 21.456], [0.449, 10.798, 18.992], [0.437, 7.387, 22.847], [2.186, 9.971, 21.749], [3.938, 6.126, 21.267], [7.484, 8.832, 19.066], [3.851, 4.983, 17.874], [6.171, 7.301, 19.124], [7.43, 2.136, 22.847], [9.189, 8.533, 23.278], [3.251, 5.71, 14.728], [1.59, 2.08, 18.726], [9.793, 5.974, 16.479], [8.497, 5.785, 17.06], [7.78, 10.259, 16.744], [5.594, 6.59, 16.318], [4.09, 9.485, 17.88], [5.954, 5.904, 11.861], [4.472, 8.86, 16.77], [3.881, 1.887, 17.446], [7.339, 3.542, 18.303], [7.587, 8.966, 17.093], [9.812, 4.818, 15.434], [5.74, 2.144, 14.891], [5.117, 4.353, 13.538], [4.075, 7.976, 14.052], [9.824, 3.484, 15.775], [6.101, 5.523, 17.036], [1.952, 1.588, 14.658], [2.126, 3.979, 16.314], [7.402, 4.861, 15.241], [-0.076, 2.929, 16.836]]}, "notes_on_the_results": {"known_limit": "Where our DFT code holds a lanthanide's 4f shell in the core, it uses pslibrary's PAW files with an added f projector. That projector was set by agreement with VASP, so a repeat in VASP isn't wholly independent. "}, "run_times": ["melt and quench of 2 cells with the learned potential PET-MAD, 64 runs (164 atoms): 3,337 to 7,454 s each on 4 vCPUs (AMD EPYC).", "r²SCAN relaxation in our DFT code, 128 runs (164 atoms): 127 to 736 s each on 16 vCPUs (AMD EPYC, Intel Xeon).", "HSE06 single point in our DFT code, 4 runs (164 atoms): 388 to 731 s each on 16 vCPUs (AMD EPYC, Intel Xeon)."]}